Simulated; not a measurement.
{"material": "amorphous Ho₀.₉Zr₀.₁O₁.₁₃N₀.₂₈ on GaN", "family": "amorphous insulators on GaN and silicon carbide", "design": {"channel": "GaN", "host": "Ho", "guest": "Zr", "share": 0.1, "nitrogen": 0.2}, "what": "one periodic stack of amorphous Ho₀.₉Zr₀.₁O₁.₁₃N₀.₂₈ and GaN(0001), with two interfaces", "formula": "Ga120Ho40Zr4H18N134O56", "method": "Quenched from the melt with the learned potential PET-MAD, and partly relaxed in r²SCAN (our DFT code) with the channel's inner planes held. The barriers use this stack's line-up, HSE06 edges for the channel, and dielectric-dependent PBE0 edges for the vibrating glass. The channel is two mirrored halves, whose backs are capped with hydrogen and face each other across a gap.", "check_against_measurements": {"summary": "Barriers for holes were compared with 18 photoemission values from three groups, mostly of simple oxides on GaN. A change of insulator within one group's values was 0.63 eV off, against 1.03 eV for predicting no change, but among the metal oxides alone it was hardly better than predicting no change. Barriers for electrons failed the same check (1.6 eV off, no better than no change), and oxynitrides, the interface's own dipole and the other properties are unchecked.", "properties": {"barrier for holes": {"bar": "missed, with an error in a change of 0.63 eV, where 0.5 was allowed and predicting no change gives 1.03", "least_change_taken_as_resolved": "0.65 eV"}}, "failed": {"barrier for electrons": "an error in a change of 1.63 eV, against a bar of 0.50 and 1.60 for predicting no change"}}, "known_limit": "Against 12 measured cases on GaN and SiC, ten of this method's conduction edges were within about 0.8 eV, as often high as low. MgO's was about 3 eV too low, and that of an oxide of Al and Ti 1.5 eV too high. So a change in the barrier for electrons between insulators was no better than predicting none. Where our DFT code holds a lanthanide's 4f shell in the core, it uses pslibrary's PAW files with an added f projector. That projector was set by agreement with VASP, so a repeat in VASP isn't wholly independent.", "caveats": ["The learned potential treated Ho as Y. DFT has Ho with its 4f shell in the core, so the edges leave out any 4f levels.", "By our own rule, a cell is partly crystallised if its cations' strongest Bragg peak is over half a perfect crystal's. Glassy ones have 0.15 to 0.4 of it, and some lie between.", "The hybrid's gaps of these glasses can miss those of real films by about 2 eV either way. Silica's is 9.9 eV against a measured 8.9 (Afanas'ev and Stesmans, 2000), and MgO's barriers on GaN are 2.3 eV for holes and 0.1 for electrons, against a measured 1.2 and 2.8 (Supardan and colleagues, 2019)."], "quench_ps": 13.8, "partly_crystallised": false, "strongest_bragg_peak_of_the_cations": 0.378, "barriers_ev": {"electrons": 1.094, "holes": -0.219}, "r2scan_gap_at_one_k_point_ev": 1.623, "largest_force_left_ev_angstrom": 0.264, "structure_from_learned_potential": {"lattice_angstrom": [[9.567, 5.524, 0.0], [-9.567, 5.524, 0.0], [0.0, 0.0, 48.355]], "sites_fractional": [["Ga", 0.0009, 0.4978, 0.5802], ["Ga", 0.1573, 0.8297, 0.5797], ["Ga", 0.9979, 0.9981, 0.5814], ["Ga", 0.1653, 0.3293, 0.5819], ["Ga", 0.3346, 0.6717, 0.5812], ["Ga", 0.3426, 0.1749, 0.5805], ["Ga", 0.4951, 0.5082, 0.5808], ["Ga", 0.675, 0.8395, 0.5799], ["Ga", 0.5018, 0.0043, 0.5726], ["Ga", 0.6746, 0.3579, 0.5825], ["Ga", 0.8186, 0.6457, 0.5803], ["Ga", 0.8323, 0.1699, 0.5814], ["N", 0.1674, 0.6678, 0.5672], ["N", 0.3307, 0.9998, 0.5675], ["N", 0.1693, 0.1645, 0.5679], ["N", 0.3267, 0.5016, 0.5672], ["N", 0.5034, 0.8362, 0.5671], ["N", 0.5038, 0.3437, 0.567], ["N", 0.6661, 0.6685, 0.567], ["N", 0.8365, 0.0068, 0.5667], ["N", 0.6659, 0.1779, 0.5685], ["N", 0.8415, 0.4999, 0.5643], ["N", 0.9872, 0.8257, 0.5679], ["N", 0.0006, 0.3313, 0.5675], ["Ga", 0.1664, 0.666, 0.5268], ["Ga", 0.3309, 0.0001, 0.5258], ["Ga", 0.1666, 0.1667, 0.5272], ["Ga", 0.332, 0.4995, 0.5269], ["Ga", 0.5002, 0.8313, 0.5258], ["Ga", 0.5011, 0.3351, 0.5269], ["Ga", 0.6668, 0.6663, 0.5265], ["Ga", 0.8345, 0.0013, 0.5267], ["Ga", 0.6697, 0.1714, 0.5264], ["Ga", 0.8347, 0.5002, 0.5253], ["Ga", 0.9971, 0.832, 0.527], ["Ga", 0.0008, 0.3334, 0.527], ["N", 0.0, 0.5, 0.5133], ["N", 0.1667, 0.8333, 0.5133], ["N", 0.0, 0.0, 0.5133], ["N", 0.1667, 0.3333, 0.5133], ["N", 0.3333, 0.6667, 0.5133], ["N", 0.3333, 0.1667, 0.5133], ["N", 0.5, 0.5, 0.5133], ["N", 0.6667, 0.8333, 0.5133], ["N", 0.5, 0.0, 0.5133], ["N", 0.6667, 0.3333, 0.5133], ["N", 0.8333, 0.6667, 0.5133], ["N", 0.8333, 0.1667, 0.5133], ["Ga", 0.0, 0.5, 0.4728], ["Ga", 0.1667, 0.8333, 0.4728], ["Ga", 0.0, 0.0, 0.4728], ["Ga", 0.1667, 0.3333, 0.4728], ["Ga", 0.3333, 0.6667, 0.4728], ["Ga", 0.3333, 0.1667, 0.4728], ["Ga", 0.5, 0.5, 0.4728], ["Ga", 0.6667, 0.8333, 0.4728], ["Ga", 0.5, 0.0, 0.4728], ["Ga", 0.6667, 0.3333, 0.4728], ["Ga", 0.8333, 0.6667, 0.4728], ["Ga", 0.8333, 0.1667, 0.4728], ["N", 0.1667, 0.6667, 0.4596], ["N", 0.3333, 1.0, 0.4596], ["N", 0.1667, 0.1667, 0.4596], ["N", 0.3333, 0.5, 0.4596], ["N", 0.5, 0.8333, 0.4596], ["N", 0.5, 0.3333, 0.4596], ["N", 0.6667, 0.6667, 0.4596], ["N", 0.8333, 1.0, 0.4596], ["N", 0.6667, 0.1667, 0.4596], ["N", 0.8333, 0.5, 0.4596], ["N", 0.0, 0.8333, 0.4596], ["N", 1.0, 0.3333, 0.4596], ["Ga", 0.1667, 0.6667, 0.4191], ["Ga", 0.3333, 1.0, 0.4191], ["Ga", 0.1667, 0.1667, 0.4191], ["Ga", 0.3333, 0.5, 0.4191], ["Ga", 0.5, 0.8333, 0.4191], ["Ga", 0.5, 0.3333, 0.4191], ["Ga", 0.6667, 0.6667, 0.4191], ["Ga", 0.8333, 1.0, 0.4191], ["Ga", 0.6667, 0.1667, 0.4191], ["Ga", 0.8333, 0.5, 0.4191], ["Ga", 0.0, 0.8333, 0.4191], ["Ga", 1.0, 0.3333, 0.4191], ["N", 0.0, 0.5, 0.4059], ["N", 0.1667, 0.8333, 0.4059], ["N", 0.0, 0.0, 0.4059], ["N", 0.1667, 0.3333, 0.4059], ["N", 0.3333, 0.6667, 0.4059], ["N", 0.3333, 0.1667, 0.4059], ["N", 0.5, 0.5, 0.4059], ["N", 0.6667, 0.8333, 0.4059], ["N", 0.5, 0.0, 0.4059], ["N", 0.6667, 0.3333, 0.4059], ["N", 0.8333, 0.6667, 0.4059], ["N", 0.8333, 0.1667, 0.4059], ["Ga", 0.0, 0.5, 0.3654], ["Ga", 0.1667, 0.8333, 0.3654], ["Ga", 0.0, 0.0, 0.3654], ["Ga", 0.1667, 0.3333, 0.3654], ["Ga", 0.3333, 0.6667, 0.3654], ["Ga", 0.3333, 0.1667, 0.3654], ["Ga", 0.5, 0.5, 0.3654], ["Ga", 0.6667, 0.8333, 0.3654], ["Ga", 0.5, 0.0, 0.3654], ["Ga", 0.6667, 0.3333, 0.3654], ["Ga", 0.8333, 0.6667, 0.3654], ["Ga", 0.8333, 0.1667, 0.3654], ["N", 0.1667, 0.6667, 0.3522], ["N", 0.3333, 1.0, 0.3522], ["N", 0.1667, 0.1667, 0.3522], ["N", 0.3333, 0.5, 0.3522], ["N", 0.5, 0.8333, 0.3522], ["N", 0.5, 0.3333, 0.3522], ["N", 0.6667, 0.6667, 0.3522], ["N", 0.8333, 1.0, 0.3522], ["N", 0.6667, 0.1667, 0.3522], ["N", 0.8333, 0.5, 0.3522], ["N", 0.0, 0.8333, 0.3522], ["N", 1.0, 0.3333, 0.3522], ["H", 0.3333, 1.0, 0.3311], ["H", 0.1667, 0.1667, 0.3311], ["H", 0.3333, 0.5, 0.3311], ["H", 0.5, 0.8333, 0.3311], ["H", 0.6667, 0.6667, 0.3311], ["H", 0.6667, 0.1667, 0.3311], ["H", 0.8333, 0.5, 0.3311], ["H", 0.0, 0.8333, 0.3311], ["H", 1.0, 0.3333, 0.3311], ["Ga", 0.9752, 0.482, 0.9994], ["Ga", 0.1507, 0.8073, 0.998], ["Ga", 0.0192, 0.0047, 0.9988], ["Ga", 0.1566, 0.3439, 0.0013], ["Ga", 0.3509, 0.6706, 0.9984], ["Ga", 0.3285, 0.1616, 0.0052], ["Ga", 0.4915, 0.4865, 0.998], ["Ga", 0.6779, 0.8538, 0.9975], ["Ga", 0.4914, 0.0041, 0.9991], ["Ga", 0.6872, 0.3398, 0.0001], ["Ga", 0.8266, 0.6769, 0.9984], ["Ga", 0.8186, 0.1372, 0.0001], ["N", 0.1647, 0.6486, 0.0112], ["N", 0.3178, 0.9873, 0.0129], ["N", 0.172, 0.1804, 0.014], ["N", 0.3343, 0.4994, 0.0131], ["N", 0.5046, 0.8433, 0.0125], ["N", 0.506, 0.3263, 0.0122], ["N", 0.6541, 0.6674, 0.0103], ["N", 0.8488, 0.9939, 0.0157], ["N", 0.6629, 0.1614, 0.0133], ["N", 0.8332, 0.5153, 0.0151], ["N", 0.0006, 0.8299, 0.0129], ["N", 0.98, 0.32, 0.0137], ["Ga", 0.1666, 0.6638, 0.0526], ["Ga", 0.3313, 0.9966, 0.054], ["Ga", 0.1653, 0.1677, 0.0545], ["Ga", 0.334, 0.5004, 0.0534], ["Ga", 0.5013, 0.8347, 0.0531], ["Ga", 0.5024, 0.3341, 0.0537], ["Ga", 0.6655, 0.6676, 0.0522], ["Ga", 0.8352, 0.999, 0.0545], ["Ga", 0.6664, 0.1659, 0.0535], ["Ga", 0.834, 0.5029, 0.0545], ["Ga", 0.9998, 0.8326, 0.0531], ["Ga", 0.9968, 0.3315, 0.0539], ["N", 0.0, 0.5, 0.0669], ["N", 0.1667, 0.8333, 0.0669], ["N", 0.0, 0.0, 0.0669], ["N", 0.1667, 0.3333, 0.0669], ["N", 0.3333, 0.6667, 0.0669], ["N", 0.3333, 0.1667, 0.0669], ["N", 0.5, 0.5, 0.0669], ["N", 0.6667, 0.8333, 0.0669], ["N", 0.5, 0.0, 0.0669], ["N", 0.6667, 0.3333, 0.0669], ["N", 0.8333, 0.6667, 0.0669], ["N", 0.8333, 0.1667, 0.0669], ["Ga", 0.0, 0.5, 0.1074], ["Ga", 0.1667, 0.8333, 0.1074], ["Ga", 0.0, 0.0, 0.1074], ["Ga", 0.1667, 0.3333, 0.1074], ["Ga", 0.3333, 0.6667, 0.1074], ["Ga", 0.3333, 0.1667, 0.1074], ["Ga", 0.5, 0.5, 0.1074], ["Ga", 0.6667, 0.8333, 0.1074], ["Ga", 0.5, 0.0, 0.1074], ["Ga", 0.6667, 0.3333, 0.1074], ["Ga", 0.8333, 0.6667, 0.1074], ["Ga", 0.8333, 0.1667, 0.1074], ["N", 0.1667, 0.6667, 0.1207], ["N", 0.3333, 1.0, 0.1207], ["N", 0.1667, 0.1667, 0.1207], ["N", 0.3333, 0.5, 0.1207], ["N", 0.5, 0.8333, 0.1207], ["N", 0.5, 0.3333, 0.1207], ["N", 0.6667, 0.6667, 0.1207], ["N", 0.8333, 1.0, 0.1207], ["N", 0.6667, 0.1667, 0.1207], ["N", 0.8333, 0.5, 0.1207], ["N", 0.0, 0.8333, 0.1207], ["N", 1.0, 0.3333, 0.1207], ["Ga", 0.1667, 0.6667, 0.1611], ["Ga", 0.3333, 1.0, 0.1611], ["Ga", 0.1667, 0.1667, 0.1611], ["Ga", 0.3333, 0.5, 0.1611], ["Ga", 0.5, 0.8333, 0.1611], ["Ga", 0.5, 0.3333, 0.1611], ["Ga", 0.6667, 0.6667, 0.1611], ["Ga", 0.8333, 1.0, 0.1611], ["Ga", 0.6667, 0.1667, 0.1611], ["Ga", 0.8333, 0.5, 0.1611], ["Ga", 0.0, 0.8333, 0.1611], ["Ga", 1.0, 0.3333, 0.1611], ["N", 0.0, 0.5, 0.1744], ["N", 0.1667, 0.8333, 0.1744], ["N", 0.0, 0.0, 0.1744], ["N", 0.1667, 0.3333, 0.1744], ["N", 0.3333, 0.6667, 0.1744], ["N", 0.3333, 0.1667, 0.1744], ["N", 0.5, 0.5, 0.1744], ["N", 0.6667, 0.8333, 0.1744], ["N", 0.5, 0.0, 0.1744], ["N", 0.6667, 0.3333, 0.1744], ["N", 0.8333, 0.6667, 0.1744], ["N", 0.8333, 0.1667, 0.1744], ["Ga", 0.0, 0.5, 0.2148], ["Ga", 0.1667, 0.8333, 0.2148], ["Ga", 0.0, 0.0, 0.2148], ["Ga", 0.1667, 0.3333, 0.2148], ["Ga", 0.3333, 0.6667, 0.2148], ["Ga", 0.3333, 0.1667, 0.2148], ["Ga", 0.5, 0.5, 0.2148], ["Ga", 0.6667, 0.8333, 0.2148], ["Ga", 0.5, 0.0, 0.2148], ["Ga", 0.6667, 0.3333, 0.2148], ["Ga", 0.8333, 0.6667, 0.2148], ["Ga", 0.8333, 0.1667, 0.2148], ["N", 0.1667, 0.6667, 0.2281], ["N", 0.3333, 1.0, 0.2281], ["N", 0.1667, 0.1667, 0.2281], ["N", 0.3333, 0.5, 0.2281], ["N", 0.5, 0.8333, 0.2281], ["N", 0.5, 0.3333, 0.2281], ["N", 0.6667, 0.6667, 0.2281], ["N", 0.8333, 1.0, 0.2281], ["N", 0.6667, 0.1667, 0.2281], ["N", 0.8333, 0.5, 0.2281], ["N", 0.0, 0.8333, 0.2281], ["N", 1.0, 0.3333, 0.2281], ["H", 0.3333, 1.0, 0.2492], ["H", 0.1667, 0.1667, 0.2492], ["H", 0.3333, 0.5, 0.2492], ["H", 0.5, 0.8333, 0.2492], ["H", 0.6667, 0.6667, 0.2492], ["H", 0.6667, 0.1667, 0.2492], ["H", 0.8333, 0.5, 0.2492], ["H", 0.0, 0.8333, 0.2492], ["H", 1.0, 0.3333, 0.2492], ["N", 0.8007, 0.3829, 0.9662], ["Ho", 0.9987, 0.264, 0.7071], ["Ho", 0.5927, 0.3255, 0.8054], ["O", 0.3316, 0.8182, 0.9111], ["Ho", 0.8804, 0.2786, 0.7705], ["O", 0.5658, 0.5754, 0.6726], ["Ho", 0.2206, 0.2545, 0.9423], ["N", 0.2473, 0.0088, 0.6725], ["O", 0.5899, 0.2742, 0.6718], ["O", 0.8789, 0.1195, 0.7403], ["N", 0.1002, 0.0296, 0.9621], ["O", 0.9134, 0.8777, 0.7282], ["O", 0.6764, 0.4659, 0.9171], ["Ho", 0.5424, 0.73, 0.6454], ["Ho", 0.8819, 0.2566, 0.94], ["O", 0.6956, 0.2906, 0.7679], ["O", 0.1659, 0.3221, 0.6204], ["N", 0.7111, 0.7897, 0.7912], ["Ho", 0.2254, 0.9424, 0.9364], ["N", 0.9339, 0.4068, 0.7291], ["O", 0.1658, 0.7192, 0.7392], ["Ho", 0.7027, 0.3429, 0.7225], ["N", 0.9925, 0.9383, 0.8366], ["Ho", 0.891, 0.5773, 0.9368], ["O", 0.1119, 0.1265, 0.7896], ["N", 0.7346, 0.4825, 0.6163], ["O", 0.5479, 0.6551, 0.7272], ["O", 0.4927, 0.3167, 0.8459], ["Zr", 0.4072, 0.1644, 0.6961], ["Ho", 0.9098, 0.9767, 0.7664], ["O", 0.3807, 0.1963, 0.6181], ["O", 0.364, 0.0922, 0.784], ["Ho", 0.3197, 0.8301, 0.8656], ["O", 0.1762, 0.4648, 0.686], ["O", 0.0056, 0.1668, 0.9187], ["O", 0.7637, 0.5633, 0.7337], ["O", 0.231, 0.0573, 0.7287], ["Ho", 0.6664, 0.4636, 0.8703], ["O", 0.484, 0.5413, 0.6176], ["Ho", 0.557, 0.9266, 0.9364], ["O", 0.3442, 0.6979, 0.6197], ["O", 0.1375, 0.8253, 0.617], ["Ho", 0.1956, 0.1506, 0.6424], ["O", 0.9542, 0.7631, 0.6811], ["O", 0.524, 0.5496, 0.883], ["O", 0.8178, 0.087, 0.7994], ["O", 0.1197, 0.7346, 0.9603], ["O", 0.4474, 0.4117, 0.9617], ["O", 0.345, 0.3017, 0.6731], ["Ho", 0.6343, 0.9894, 0.6985], ["O", 0.7681, 0.5613, 0.7933], ["Ho", 0.8512, 0.0291, 0.6452], ["Ho", 0.6301, 0.7536, 0.8703], ["Ho", 0.1784, 0.5069, 0.6403], ["N", 0.0426, 0.5026, 0.7874], ["Ho", 0.3007, 0.2436, 0.7608], ["O", 0.158, 0.6842, 0.661], ["Zr", 0.0734, 0.9567, 0.6985], ["N", 0.0031, 0.462, 0.9162], ["Zr", 0.9955, 0.8136, 0.8684], ["O", 0.4667, 0.4045, 0.7849], ["O", 0.8179, 0.7114, 0.9601], ["O", 0.0023, 0.008, 0.6194], ["Ho", 0.5639, 0.2507, 0.9381], ["O", 0.7615, 0.3983, 0.8372], ["O", 0.8838, 0.4851, 0.6731], ["N", 0.7884, 0.688, 0.8568], ["Ho", 0.3839, 0.4668, 0.7042], ["Ho", 0.5285, 0.4061, 0.6428], ["O", 0.6588, 0.8088, 0.9143], ["Ho", 0.7433, 0.7089, 0.7011], ["Ho", 0.0978, 0.3445, 0.8879], ["Ho", 0.3113, 0.8805, 0.646], ["O", 0.1606, 0.2183, 0.8629], ["O", 0.4523, 0.0253, 0.9616], ["Ho", 0.1792, 0.97, 0.8117], ["O", 0.2887, 0.4619, 0.9159], ["N", 0.5143, 0.0823, 0.7193], ["Ho", 0.9593, 0.6556, 0.641], ["O", 0.9973, 0.4879, 0.6191], ["O", 0.4113, 0.8106, 0.7752], ["Ho", 0.5248, 0.5677, 0.9276], ["N", 0.0956, 0.7213, 0.8505], ["O", 0.8116, 0.1712, 0.6781], ["N", 0.7522, 0.0064, 0.9658], ["O", 0.0059, 0.816, 0.7855], ["Ho", 0.8956, 0.9293, 0.9379], ["O", 0.2341, 0.3969, 0.7421], ["O", 0.0156, 0.8428, 0.9108], ["Ho", 0.778, 0.3106, 0.6465], ["Ho", 0.9802, 0.4994, 0.8324], ["Ho", 0.3283, 0.1891, 0.8729], ["Ho", 0.3519, 0.951, 0.7502], ["Ho", 0.6151, 0.5854, 0.7632], ["O", 0.4907, 0.8842, 0.6659], ["Ho", 0.211, 0.5915, 0.9373], ["O", 0.0348, 0.097, 0.6793], ["O", 0.418, 0.696, 0.9608], ["O", 0.5096, 0.8321, 0.845], ["Ho", 0.0138, 0.1538, 0.8284], ["Zr", 0.8365, 0.7448, 0.8143], ["O", 0.0076, 0.3337, 0.8475], ["Ho", 0.2338, 0.5864, 0.7628], ["O", 0.7247, 0.8688, 0.6766], ["O", 0.6964, 0.8605, 0.6174], ["N", 0.3493, 0.167, 0.919], ["O", 0.667, 0.1437, 0.9208], ["Ho", 0.064, 0.5904, 0.7002], ["O", 0.2988, 0.0025, 0.8521], ["O", 0.1264, 0.3744, 0.9645], ["Ho", 0.9454, 0.6129, 0.7631], ["O", 0.4641, 0.3351, 0.7249], ["O", 0.8117, 0.1703, 0.619], ["Ho", 0.596, 0.898, 0.8025]]}, "structure_after_r2scan": {"lattice_angstrom": [[9.567, 5.524, 0.0], [-9.567, 5.524, 0.0], [0.0, 0.0, 48.355]], "sites_fractional": [["Ga", 0.0048, 0.5014, 0.5789], ["Ga", 0.1594, 0.8298, 0.5803], ["Ga", 0.9999, 0.0037, 0.5817], ["Ga", 0.1671, 0.332, 0.5829], ["Ga", 0.332, 0.6679, 0.5823], ["Ga", 0.3429, 0.1756, 0.5817], ["Ga", 0.4976, 0.5065, 0.5811], ["Ga", 0.6737, 0.8401, 0.5804], ["Ga", 0.5038, 0.0059, 0.5734], ["Ga", 0.6767, 0.3576, 0.5852], ["Ga", 0.8307, 0.6651, 0.5742], ["Ga", 0.8331, 0.1711, 0.5824], ["N", 0.1709, 0.6711, 0.5664], ["N", 0.3319, 0.0009, 0.5681], ["N", 0.1712, 0.1681, 0.5681], ["N", 0.3293, 0.5018, 0.5675], ["N", 0.502, 0.8356, 0.5678], ["N", 0.5063, 0.3429, 0.5678], ["N", 0.6664, 0.6706, 0.5664], ["N", 0.8358, 0.0072, 0.567], ["N", 0.6683, 0.1787, 0.5686], ["N", 0.8403, 0.5044, 0.5652], ["N", 0.9968, 0.8367, 0.5665], ["N", 0.0011, 0.3314, 0.5675], ["Ga", 0.1677, 0.667, 0.5267], ["Ga", 0.3313, 0.0005, 0.5264], ["Ga", 0.1674, 0.1677, 0.5276], ["Ga", 0.3317, 0.4994, 0.5274], ["Ga", 0.4996, 0.8312, 0.5264], ["Ga", 0.5016, 0.335, 0.5276], ["Ga", 0.665, 0.6665, 0.5259], ["Ga", 0.8344, 0.0017, 0.5271], ["Ga", 0.6699, 0.1714, 0.527], ["Ga", 0.8339, 0.4988, 0.5256], ["Ga", 0.0003, 0.8352, 0.526], ["Ga", 0.0009, 0.3324, 0.5273], ["N", 0.0, 0.5, 0.5133], ["N", 0.1667, 0.8333, 0.5133], ["N", 0.0, 0.0, 0.5133], ["N", 0.1667, 0.3333, 0.5133], ["N", 0.3333, 0.6667, 0.5133], ["N", 0.3333, 0.1667, 0.5133], ["N", 0.5, 0.5, 0.5133], ["N", 0.6667, 0.8333, 0.5133], ["N", 0.5, 0.0, 0.5133], ["N", 0.6667, 0.3333, 0.5133], ["N", 0.8333, 0.6667, 0.5133], ["N", 0.8333, 0.1667, 0.5133], ["Ga", 0.0, 0.5, 0.4728], ["Ga", 0.1667, 0.8333, 0.4728], ["Ga", 0.0, 0.0, 0.4728], ["Ga", 0.1667, 0.3333, 0.4728], ["Ga", 0.3333, 0.6667, 0.4728], ["Ga", 0.3333, 0.1667, 0.4728], ["Ga", 0.5, 0.5, 0.4728], ["Ga", 0.6667, 0.8333, 0.4728], ["Ga", 0.5, 0.0, 0.4728], ["Ga", 0.6667, 0.3333, 0.4728], ["Ga", 0.8333, 0.6667, 0.4728], ["Ga", 0.8333, 0.1667, 0.4728], ["N", 0.1667, 0.6667, 0.4596], ["N", 0.3333, 1.0, 0.4596], ["N", 0.1667, 0.1667, 0.4596], ["N", 0.3333, 0.5, 0.4596], ["N", 0.5, 0.8333, 0.4596], ["N", 0.5, 0.3333, 0.4596], ["N", 0.6667, 0.6667, 0.4596], ["N", 0.8333, 1.0, 0.4596], ["N", 0.6667, 0.1667, 0.4596], ["N", 0.8333, 0.5, 0.4596], ["N", 0.0, 0.8333, 0.4596], ["N", 1.0, 0.3333, 0.4596], ["Ga", 0.1667, 0.6667, 0.4191], ["Ga", 0.3333, 1.0, 0.4191], ["Ga", 0.1667, 0.1667, 0.4191], ["Ga", 0.3333, 0.5, 0.4191], ["Ga", 0.5, 0.8333, 0.4191], ["Ga", 0.5, 0.3333, 0.4191], ["Ga", 0.6667, 0.6667, 0.4191], ["Ga", 0.8333, 1.0, 0.4191], ["Ga", 0.6667, 0.1667, 0.4191], ["Ga", 0.8333, 0.5, 0.4191], ["Ga", 0.0, 0.8333, 0.4191], ["Ga", 1.0, 0.3333, 0.4191], ["N", 0.0, 0.5, 0.4059], ["N", 0.1667, 0.8333, 0.4059], ["N", 0.0, 0.0, 0.4059], ["N", 0.1667, 0.3333, 0.4059], ["N", 0.3333, 0.6667, 0.4059], ["N", 0.3333, 0.1667, 0.4059], ["N", 0.5, 0.5, 0.4059], ["N", 0.6667, 0.8333, 0.4059], ["N", 0.5, 0.0, 0.4059], ["N", 0.6667, 0.3333, 0.4059], ["N", 0.8333, 0.6667, 0.4059], ["N", 0.8333, 0.1667, 0.4059], ["Ga", 0.0, 0.5, 0.3654], ["Ga", 0.1667, 0.8333, 0.3654], ["Ga", 0.0, 0.0, 0.3654], ["Ga", 0.1667, 0.3333, 0.3654], ["Ga", 0.3333, 0.6667, 0.3654], ["Ga", 0.3333, 0.1667, 0.3654], ["Ga", 0.5, 0.5, 0.3654], ["Ga", 0.6667, 0.8333, 0.3654], ["Ga", 0.5, 0.0, 0.3654], ["Ga", 0.6667, 0.3333, 0.3654], ["Ga", 0.8333, 0.6667, 0.3654], ["Ga", 0.8333, 0.1667, 0.3654], ["N", 0.1667, 0.6667, 0.3522], ["N", 0.3333, 1.0, 0.3522], ["N", 0.1667, 0.1667, 0.3522], ["N", 0.3333, 0.5, 0.3522], ["N", 0.5, 0.8333, 0.3522], ["N", 0.5, 0.3333, 0.3522], ["N", 0.6667, 0.6667, 0.3522], ["N", 0.8333, 1.0, 0.3522], ["N", 0.6667, 0.1667, 0.3522], ["N", 0.8333, 0.5, 0.3522], ["N", 0.0, 0.8333, 0.3522], ["N", 1.0, 0.3333, 0.3522], ["H", 0.3333, 1.0, 0.3311], ["H", 0.1667, 0.1667, 0.3311], ["H", 0.3333, 0.5, 0.3311], ["H", 0.5, 0.8333, 0.3311], ["H", 0.6667, 0.6667, 0.3311], ["H", 0.6667, 0.1667, 0.3311], ["H", 0.8333, 0.5, 0.3311], ["H", 0.0, 0.8333, 0.3311], ["H", 1.0, 0.3333, 0.3311], ["Ga", 0.974, 0.4807, 0.9989], ["Ga", 0.15, 0.806, 0.9977], ["Ga", 0.0186, 0.0037, 0.9985], ["Ga", 0.1565, 0.343, 0.001], ["Ga", 0.3496, 0.6697, 0.9982], ["Ga", 0.3277, 0.1608, 0.0048], ["Ga", 0.4905, 0.4853, 0.9977], ["Ga", 0.6768, 0.8524, 0.9973], ["Ga", 0.4899, 0.0026, 0.9991], ["Ga", 0.6871, 0.339, 0.9999], ["Ga", 0.8266, 0.6761, 0.9981], ["Ga", 0.8176, 0.1359, 0.9997], ["N", 0.1643, 0.6481, 0.0111], ["N", 0.3169, 0.9866, 0.0128], ["N", 0.1711, 0.1793, 0.0139], ["N", 0.3342, 0.4988, 0.013], ["N", 0.5037, 0.8421, 0.0125], ["N", 0.5058, 0.3258, 0.0121], ["N", 0.6541, 0.6664, 0.0102], ["N", 0.8481, 0.9931, 0.0155], ["N", 0.6623, 0.1602, 0.0131], ["N", 0.8326, 0.5143, 0.0151], ["N", 0.0003, 0.8291, 0.0128], ["N", 0.9794, 0.3191, 0.0134], ["Ga", 0.1664, 0.6635, 0.0524], ["Ga", 0.331, 0.9964, 0.0538], ["Ga", 0.1652, 0.1678, 0.0542], ["Ga", 0.334, 0.5005, 0.0533], ["Ga", 0.5011, 0.8346, 0.053], ["Ga", 0.5024, 0.3339, 0.0535], ["Ga", 0.6653, 0.6675, 0.052], ["Ga", 0.8353, 0.999, 0.0543], ["Ga", 0.6663, 0.1657, 0.0534], ["Ga", 0.8341, 0.5031, 0.0543], ["Ga", 0.9997, 0.8325, 0.053], ["Ga", 0.9964, 0.3314, 0.0536], ["N", 0.0, 0.5, 0.0669], ["N", 0.1667, 0.8333, 0.0669], ["N", 0.0, 0.0, 0.0669], ["N", 0.1667, 0.3333, 0.0669], ["N", 0.3333, 0.6667, 0.0669], ["N", 0.3333, 0.1667, 0.0669], ["N", 0.5, 0.5, 0.0669], ["N", 0.6667, 0.8333, 0.0669], ["N", 0.5, 0.0, 0.0669], ["N", 0.6667, 0.3333, 0.0669], ["N", 0.8333, 0.6667, 0.0669], ["N", 0.8333, 0.1667, 0.0669], ["Ga", 0.0, 0.5, 0.1074], ["Ga", 0.1667, 0.8333, 0.1074], ["Ga", 0.0, 0.0, 0.1074], ["Ga", 0.1667, 0.3333, 0.1074], ["Ga", 0.3333, 0.6667, 0.1074], ["Ga", 0.3333, 0.1667, 0.1074], ["Ga", 0.5, 0.5, 0.1074], ["Ga", 0.6667, 0.8333, 0.1074], ["Ga", 0.5, 0.0, 0.1074], ["Ga", 0.6667, 0.3333, 0.1074], ["Ga", 0.8333, 0.6667, 0.1074], ["Ga", 0.8333, 0.1667, 0.1074], ["N", 0.1667, 0.6667, 0.1207], ["N", 0.3333, 1.0, 0.1207], ["N", 0.1667, 0.1667, 0.1207], ["N", 0.3333, 0.5, 0.1207], ["N", 0.5, 0.8333, 0.1207], ["N", 0.5, 0.3333, 0.1207], ["N", 0.6667, 0.6667, 0.1207], ["N", 0.8333, 1.0, 0.1207], ["N", 0.6667, 0.1667, 0.1207], ["N", 0.8333, 0.5, 0.1207], ["N", 0.0, 0.8333, 0.1207], ["N", 1.0, 0.3333, 0.1207], ["Ga", 0.1667, 0.6667, 0.1611], ["Ga", 0.3333, 1.0, 0.1611], ["Ga", 0.1667, 0.1667, 0.1611], ["Ga", 0.3333, 0.5, 0.1611], ["Ga", 0.5, 0.8333, 0.1611], ["Ga", 0.5, 0.3333, 0.1611], ["Ga", 0.6667, 0.6667, 0.1611], ["Ga", 0.8333, 1.0, 0.1611], ["Ga", 0.6667, 0.1667, 0.1611], ["Ga", 0.8333, 0.5, 0.1611], ["Ga", 0.0, 0.8333, 0.1611], ["Ga", 1.0, 0.3333, 0.1611], ["N", 0.0, 0.5, 0.1744], ["N", 0.1667, 0.8333, 0.1744], ["N", 0.0, 0.0, 0.1744], ["N", 0.1667, 0.3333, 0.1744], ["N", 0.3333, 0.6667, 0.1744], ["N", 0.3333, 0.1667, 0.1744], ["N", 0.5, 0.5, 0.1744], ["N", 0.6667, 0.8333, 0.1744], ["N", 0.5, 0.0, 0.1744], ["N", 0.6667, 0.3333, 0.1744], ["N", 0.8333, 0.6667, 0.1744], ["N", 0.8333, 0.1667, 0.1744], ["Ga", 0.0, 0.5, 0.2148], ["Ga", 0.1667, 0.8333, 0.2148], ["Ga", 0.0, 0.0, 0.2148], ["Ga", 0.1667, 0.3333, 0.2148], ["Ga", 0.3333, 0.6667, 0.2148], ["Ga", 0.3333, 0.1667, 0.2148], ["Ga", 0.5, 0.5, 0.2148], ["Ga", 0.6667, 0.8333, 0.2148], ["Ga", 0.5, 0.0, 0.2148], ["Ga", 0.6667, 0.3333, 0.2148], ["Ga", 0.8333, 0.6667, 0.2148], ["Ga", 0.8333, 0.1667, 0.2148], ["N", 0.1667, 0.6667, 0.2281], ["N", 0.3333, 1.0, 0.2281], ["N", 0.1667, 0.1667, 0.2281], ["N", 0.3333, 0.5, 0.2281], ["N", 0.5, 0.8333, 0.2281], ["N", 0.5, 0.3333, 0.2281], ["N", 0.6667, 0.6667, 0.2281], ["N", 0.8333, 1.0, 0.2281], ["N", 0.6667, 0.1667, 0.2281], ["N", 0.8333, 0.5, 0.2281], ["N", 0.0, 0.8333, 0.2281], ["N", 1.0, 0.3333, 0.2281], ["H", 0.3333, 1.0, 0.2492], ["H", 0.1667, 0.1667, 0.2492], ["H", 0.3333, 0.5, 0.2492], ["H", 0.5, 0.8333, 0.2492], ["H", 0.6667, 0.6667, 0.2492], ["H", 0.6667, 0.1667, 0.2492], ["H", 0.8333, 0.5, 0.2492], ["H", 0.0, 0.8333, 0.2492], ["H", 1.0, 0.3333, 0.2492], ["N", 0.8048, 0.3822, 0.9666], ["Ho", 0.9745, 0.2523, 0.7053], ["Ho", 0.6013, 0.3272, 0.8068], ["O", 0.3296, 0.8144, 0.9111], ["Ho", 0.8868, 0.2773, 0.7703], ["O", 0.5489, 0.5611, 0.6737], ["Ho", 0.2181, 0.2519, 0.942], ["N", 0.2327, 0.9981, 0.6727], ["O", 0.5843, 0.2736, 0.6765], ["O", 0.9237, 0.1373, 0.7425], ["N", 0.0984, 0.0281, 0.9619], ["O", 0.8961, 0.8648, 0.7284], ["O", 0.6739, 0.46, 0.9178], ["Ho", 0.5306, 0.7139, 0.6452], ["Ho", 0.8788, 0.2535, 0.9395], ["O", 0.6911, 0.2732, 0.7707], ["O", 0.1672, 0.3236, 0.6213], ["N", 0.7029, 0.7807, 0.7925], ["Ho", 0.2215, 0.9398, 0.9359], ["N", 0.9092, 0.3905, 0.7285], ["O", 0.1587, 0.7073, 0.7403], ["Ho", 0.6758, 0.3212, 0.7272], ["N", 0.9863, 0.9324, 0.8362], ["Ho", 0.8878, 0.569, 0.9371], ["O", 0.1131, 0.1212, 0.7914], ["N", 0.7206, 0.4357, 0.6216], ["O", 0.5431, 0.6487, 0.7277], ["O", 0.4965, 0.3024, 0.8477], ["Zr", 0.3898, 0.1496, 0.6978], ["Ho", 0.9132, 0.9726, 0.7674], ["O", 0.3698, 0.188, 0.6194], ["O", 0.3541, 0.0836, 0.7837], ["Ho", 0.3183, 0.8258, 0.8663], ["O", 0.1697, 0.4543, 0.6898], ["O", 0.0046, 0.1654, 0.9188], ["O", 0.7466, 0.548, 0.7354], ["O", 0.2143, 0.0431, 0.729], ["Ho", 0.6678, 0.4608, 0.8712], ["O", 0.4959, 0.5352, 0.6178], ["Ho", 0.554, 0.9225, 0.9365], ["O", 0.3328, 0.6769, 0.6208], ["O", 0.1237, 0.81, 0.6171], ["Ho", 0.1847, 0.1445, 0.6439], ["O", 0.9421, 0.7325, 0.6833], ["O", 0.5255, 0.5467, 0.8826], ["O", 0.8196, 0.0799, 0.7985], ["O", 0.1192, 0.7332, 0.96], ["O", 0.4441, 0.4091, 0.9615], ["O", 0.3324, 0.2896, 0.6749], ["Ho", 0.6072, 0.9622, 0.6974], ["O", 0.7631, 0.5547, 0.7935], ["Ho", 0.8366, 0.0123, 0.646], ["Ho", 0.632, 0.7514, 0.8705], ["Ho", 0.1574, 0.4941, 0.6432], ["N", 0.0369, 0.4973, 0.7876], ["Ho", 0.2991, 0.242, 0.7628], ["O", 0.1569, 0.68, 0.6631], ["Zr", 0.057, 0.9389, 0.6989], ["N", 0.0011, 0.4566, 0.917], ["Zr", 0.0054, 0.8122, 0.8683], ["O", 0.4692, 0.395, 0.7866], ["O", 0.8214, 0.7102, 0.9598], ["O", 0.996, 0.0083, 0.6193], ["Ho", 0.5585, 0.2455, 0.938], ["O", 0.7666, 0.4021, 0.8386], ["O", 0.9183, 0.4527, 0.6678], ["N", 0.7911, 0.6865, 0.8577], ["Ho", 0.3736, 0.4565, 0.7065], ["Ho", 0.5177, 0.3918, 0.6451], ["O", 0.6529, 0.8015, 0.9144], ["Ho", 0.728, 0.6925, 0.7023], ["Ho", 0.0961, 0.3402, 0.8882], ["Ho", 0.2963, 0.872, 0.6467], ["O", 0.1616, 0.2173, 0.8631], ["O", 0.4513, 0.0225, 0.9615], ["Ho", 0.1734, 0.9701, 0.8112], ["O", 0.2878, 0.4608, 0.9155], ["N", 0.496, 0.0624, 0.7198], ["Ho", 0.951, 0.6306, 0.6413], ["O", 0.0124, 0.502, 0.6161], ["O", 0.4089, 0.8104, 0.7767], ["Ho", 0.521, 0.5631, 0.9268], ["N", 0.0946, 0.7012, 0.8544], ["O", 0.7856, 0.1391, 0.6793], ["N", 0.7492, 0.0008, 0.9656], ["O", 0.0043, 0.8105, 0.7856], ["Ho", 0.8945, 0.9243, 0.9377], ["O", 0.2593, 0.4161, 0.7477], ["O", 0.0183, 0.8484, 0.9104], ["Ho", 0.7509, 0.2815, 0.6493], ["Ho", 0.9814, 0.4919, 0.8329], ["Ho", 0.3249, 0.1836, 0.8735], ["Ho", 0.3376, 0.9389, 0.7514], ["Ho", 0.6065, 0.5797, 0.7648], ["O", 0.4868, 0.8843, 0.662], ["Ho", 0.21, 0.5897, 0.9369], ["O", 0.0176, 0.0783, 0.6787], ["O", 0.4149, 0.6956, 0.9606], ["O", 0.5114, 0.8311, 0.8456], ["Ho", 0.0104, 0.1464, 0.829], ["Zr", 0.8328, 0.7392, 0.8151], ["O", 0.0034, 0.325, 0.8481], ["Ho", 0.2365, 0.59, 0.7651], ["O", 0.7068, 0.8484, 0.6766], ["O", 0.6882, 0.8477, 0.6178], ["N", 0.3473, 0.1646, 0.9192], ["O", 0.6643, 0.1412, 0.9217], ["Ho", 0.0547, 0.578, 0.7017], ["O", 0.2651, 0.9828, 0.8554], ["O", 0.129, 0.373, 0.9643], ["Ho", 0.9362, 0.6035, 0.7636], ["O", 0.449, 0.32, 0.7266], ["O", 0.8069, 0.1615, 0.62], ["Ho", 0.597, 0.8973, 0.8032]]}, "definitions": "The barrier for holes is the channel's valence edge less the insulator's, and that for electrons is the insulator's conduction edge less the channel's. By our own rule, the glass's valence edge passes over one filled level for every 20 anions, which in oxides usually puts it 0.2 to 0.7 eV under the highest, and with nitrogen can put it further. Its conduction edge passes over up to as many empty levels that are spread over fewer than ten atoms.", "run_times": ["r²SCAN and HSE06 on the channel's crystal in our DFT code (4 atoms): 11 s on 16 vCPUs (Intel Xeon).", "melt, quench and vibrations of the glass with PET-MAD, 6 runs (99 atoms): 1,332 to 1,578 s each on 4 vCPUs (AMD EPYC).", "r²SCAN relaxation of the glass in our DFT code, 6 runs (99 atoms): 191 to 826 s each on 16 vCPUs (Intel Xeon).", "levels of the glass in our DFT code, once with HSE06 and twice with dielectric-dependent PBE0, 6 runs (99 atoms): 366 to 598 s each on 16 vCPUs (Intel Xeon).", "melt and quench of the insulator on the channel with PET-MAD, 10 runs (282 atoms): 505 to 1,393 s each on 16 vCPUs (AMD EPYC, Intel Xeon).", "r²SCAN relaxation of the stack in our DFT code, 10 runs (372 atoms): 559 to 1,793 s each on 16 vCPUs (Intel Xeon)."]}